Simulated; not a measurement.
{"title": "Selective deposition: a molecule's loss from a full layer of BuNH₂ [butylamine] on amorphous Si₃N₄ with 4.3 NH₂ and 4.3 NH per nm², by heat", "notation": "A star marks what is bound to the surface. Where an atom or a bond is called the face's, it may be the layer's.", "scope": "Only a few sorts of loss were searched, and “the by-product” is whatever leaves the layer. The molecule's going back as it came isn't among them. A step that takes a proton of the face's was tried only for a molecule with one nearby. No other isomer of what leaves was searched.", "series": [{"series": "Selective deposition: a molecule's loss from a layer of BuNH₂ [butylamine] on each surface, by heat", "what_changes": "the surface"}, {"series": "Selective deposition: a molecule's loss from a layer of each inhibitor on amorphous Si₃N₄ with 4.3 NH₂ and 4.3 NH per nm², by heat", "what_changes": "the inhibitor"}], "method": {"slab": "The slab was cut from a glass that learned NEP potentials quenched from the melt, and that r²SCAN+rVV10 relaxed to zero stress. Its lower part is held, and the cut bonds there are capped with H. The learned PET-MAD-S 1.6 annealed both the glass and the slab's top, and r²SCAN+rVV10 then chose among several forms. It carries a layer of C₄H₁₁N from BuNH₂, held by N–Si bonds (BuNH₂ → C₄H₁₁N*), with 2 in the cell, or 1.7 per nm². Learned potentials proposed that packing, and it's full by our own criterion. For each sort of loss up to three molecules were tried, from the half that the potential finds better held (or the nearest pairs, for a disulfide), and the easiest is given. A weaker one may go sooner, and the last ones later. For this record DFT relaxed all but the 39 held atoms of the slab's 137 (Si₃₁C₈H₅₀N₄₈), in a periodic cell of 10.73 by 10.87 Å at 87° (1.16 nm²) that is 27.5 Å high.", "dft": "Plane-wave PAW DFT, with a cutoff of 510 eV (around which the plane waves fade out), the Γ point alone, Gaussian smearing of 0.01 eV and a dipole correction. Each gas is one molecule in a box, at the same cutoff. Structures were converged on r²SCAN+rVV10's own forces, to 0.03 eV/Å unless a doubt says otherwise, by our optimiser, in which a learned potential only chooses the next point. Each energy is then a single point with a search for lower electronic states, magnetic ones included. The values in HSE06-D3(BJ), optB88-vdW, rev-vdW-DF2 and ωB97M-V are such single points on r²SCAN+rVV10's structures, and not those methods' own minima or saddles.", "search_for_reactions": "The sorts of reaction were chosen by rule, from the molecule's groups and the face's sites. Each was searched with the potential PET-MAD (PET-MAD-S 1.6, learned from r²SCAN without spin), with D3(BJ) added, from many conformers at a few sites of each kind, by climbing from half-made bonds and by driving them. DFT followed the likeliest paths of the likeliest sorts, going by their tops and by how firmly their products are held. A product is its own path's, and a lower one may lie at another site. A saddle has a negative curvature in DFT, and was followed down on both sides. No barrier was searched for between the layer and a path's own start. A lower path, or another reaction altogether, may exist.", "warnings": "The optimiser's points go through the program's interface for dynamics, which can warn of a trajectory's energy whenever the search jumps to an unrelated structure. A real change of electronic state at a given structure shows against its single point, and is then listed as a doubt.", "states": "All of these are r²SCAN+rVV10's, unless a key names another method. An atom's number is its place in the cell, and a bonded neighbour is any atom within about 1.3 times the sum of the covalent radii, which at a saddle can be a mere contact. Energies count from the surface before the step, with any arriving gas far away. An imaginary wavenumber is from DFT's curvature along a direction that the optimiser's model gave, so its size is a lower limit. A slab's gap and edges are those of the whole thin slab at its k-points, surface states and underside included, so they aren't the material's own. Where a molecule has no bound empty level, its LUMO is a state of its box. The dipole is the whole cell's, and is positive where its positive end is on top. Lists of vibrations hold the other atoms still, and so can give a smaller imaginary one. Positions are those of the molecule and the atoms that hold it, with the vacuum along +z."}, "known_errors": ["This method's transition states missed our check against measurements: r²SCAN+rVV10 put 18 of 19, mostly of small molecules on silicon and metals, lower against the gas than experiments do, and was off by 0.38 eV on average (76% of their mean size, or 3.7 decades in a rate at 250 °C), and rev-vdW-DF2 by 0.30 eV (59%). A second check judged r²SCAN+rVV10's mean errors by pass marks that we fixed beforehand. Its measurements are mostly of small molecules, and its desorptions mostly of weakly bound ones, near 200 K. The 55 free-energy barriers to desorption from metals were 22% off, mostly too high, which passes, but is no better than guessing one value for all (rev-vdW-DF2 was 30% off, mostly too low, and misses). Without Au and Ag r²SCAN+rVV10's error is 32%, which would miss. The 31 on bare oxides and graphite were 18% off, which passes (rev-vdW-DF2 was 29% off, and misses). The 20 prefactors of desorption were 1.5 decades off, mostly too high, which only just passes, but is no better than guessing one value for all. The 16 free-energy barriers to a first reaction on metals were 26% off, mostly too low, which misses (rev-vdW-DF2 was 26% off, mostly too low, and misses). The 14 free-energy barriers to a layer's decomposition on metals were 51% off, mostly too high, which misses, and is no better than guessing one value for all (rev-vdW-DF2 was 50% off, and misses). The worst was four times too high, in a perfect layer that left its fragments no free site, and 3 more layers gave no value. The 10 chances that a precursor reacts at a collision were 4.2 decades off, too high in 8, which misses, and is no better than guessing one value for all (rev-vdW-DF2 was 4.0 decades off, too high in 8, and misses). About half of those references are our estimates from the dose that saturates a face, whereas the calculation is for its best site. The 12 chances that H₂ or CH₄ reacts at a collision with a metal were 1.6 decades off, too high in 12, which passes (rev-vdW-DF2 was 1.0 decades off, too high in 10, and passes). The 43 full layers' densities were 27% off, which misses. On metals the outcome was right for 42 of 43 molecules that react on heating, and 18 of 27 that leave whole, which misses. Another 5 of its slowest cases hadn't ended. No rate was checked for a precursor of Mo, Ru or Hf, on a native oxide, or for any precursor on a layer.", "Outside the rates, energies are electronic ones, extrapolated to no smearing, with no zero-point, thermal or entropy terms and no spin–orbit coupling. They hold for this slab and coverage, and the slab's size wasn't varied for this case.", "The layer is one small, perfect patch, and its neighbours' rearranging adds noise to every energy. A molecule beside a gap, a step or an earlier loss may go much sooner. One that has made further bonds to the face or to its neighbours, which this layer leaves out, may go much later.", "These are calculated steps on ideal slabs, and no forecast of whether or where a film grows, even where the methods agree. A rule that we built on such steps called 22 of 50 published cases of selective deposition rightly (44%), where always saying “no selectivity” gets 25.", "The Si₃N₄ slab isn't in its lowest form. The values here count from the slab as it was prepared, unless they say otherwise."], "doubts": ["This is one patch of 1.2 nm² of one glass, whose sites differ from each other and from other patches'. Its top has tetrahedra that share an edge, which may be unusually reactive.", "Some of these results are doubtful; see the notes after them."], "reactions": [{"sort": "loss of an alkene", "equation": "C₄H₁₁N* → C₄H₈ + H₂N* + H*", "reacting_bonds": {"where_the_path's_search_began": "with a hydrogen going to an N atom bonded to two Si, for the first molecule that was tried", "bonds_to_form": ["H133–N68"], "bonds_to_break": ["N126–C125", "C124–H133"]}, "outcome": "One saddle was found on the path.", "doubts": ["Some of these results are doubtful; see the notes after them."], "values": [{"quantity": "energy of the highest saddle, from the surface before it", "eV": {"r²SCAN+rVV10": 1.62, "HSE06-D3(BJ)": 1.74, "optB88-vdW": 1.61, "rev-vdW-DF2": 1.58, "ωB97M-V": 1.71}, "agreement": "The slab's 5 methods with dispersion agree on the sign, and span 0.16 eV, or 10% of r²SCAN+rVV10's value."}, {"quantity": "reaction energy with all the products on the surface, from the surface before it", "eV": {"r²SCAN+rVV10": -0.11, "HSE06-D3(BJ)": 0.0, "optB88-vdW": -0.15, "rev-vdW-DF2": -0.07, "ωB97M-V": -0.17}, "agreement": "The slab's 5 methods with dispersion span 0.17 eV, or 155% of r²SCAN+rVV10's value."}, {"quantity": "reaction energy with the by-product in the gas, from the surface before it", "eV": {"r²SCAN+rVV10": 0.42, "HSE06-D3(BJ)": 0.58, "optB88-vdW": 0.5, "rev-vdW-DF2": 0.4, "ωB97M-V": 0.41}, "agreement": "The slab's 5 methods with dispersion agree on the sign, and span 0.18 eV, or 43% of r²SCAN+rVV10's value."}, {"quantity": "desorption energy of the by-product, which includes the surface's relaxation afterwards, with no barrier searched for", "eV": {"r²SCAN+rVV10": 0.52, "HSE06-D3(BJ)": 0.58, "optB88-vdW": 0.64, "rev-vdW-DF2": 0.48, "ωB97M-V": 0.59}, "agreement": "The slab's 5 methods with dispersion agree on the sign, and span 0.16 eV, or 31% of r²SCAN+rVV10's value."}], "states": [{"state": "the path's start", "is": "a minimum", "energy_eV": 0.04, "lengths_Å": {"H133–N68": 2.34, "N126–C125": 1.49, "C124–H133": 1.09}}, {"state": "the saddle", "is": "a saddle", "energy_eV": 1.62, "lengths_Å": {"H133–N68": 1.03, "N126–C125": 1.65, "C124–H133": 2.1}, "angles_deg": {"C124–H133–N68": 149}, "imaginary_wavenumber_per_cm": 143, "bonded_neighbours_Å": {"N68": "H133 1.03, Si62 1.71, Si46 1.74", "C124": "H132 1.09, C125 1.45, C123 1.52", "C125": "H134 1.09, H135 1.09, C124 1.45, N126 1.65", "N126": "H136 1.02, H137 1.02, C125 1.65, Si62 1.84", "H133": "N68 1.03"}, "bader_charges_e": {"N68": -2.07, "C124": -0.24, "C125": 0.17, "N126": -1.3, "H133": 0.45}, "gap_eV": {"r²SCAN+rVV10": 2.53, "HSE06-D3(BJ)": 2.97}, "dipole_e_Å": 0.42}, {"state": "the path's end", "is": "a minimum", "energy_eV": -0.11, "lengths_Å": {"H133–N68": 1.01, "N126–C125": 3.86, "C124–H133": 3.62}, "bonded_neighbours_Å": {"N68": "H133 1.01, Si46 1.73, Si62 1.74", "C124": "H132 1.09, C125 1.33, C123 1.49", "C125": "H134 1.08, H135 1.09, C124 1.33", "N126": "H136 1.01, H137 1.01, Si62 1.73", "H133": "N68 1.01"}, "bader_charges_e": {"N68": -2.02, "C124": -0.03, "C125": -0.08, "N126": -1.54, "H133": 0.42}, "gap_eV": {"r²SCAN+rVV10": 3.66, "HSE06-D3(BJ)": 4.35}, "dipole_e_Å": 0.52}, {"state": "the surface after the step", "is": "a minimum", "lengths_Å": {"H133–N68": 1.01}, "bonded_neighbours_Å": {"N68": "H133 1.01, Si46 1.72, Si62 1.74", "N126": "H136 1.01, H137 1.01, Si62 1.72", "H133": "N68 1.01"}, "bader_charges_e": {"N68": -2.01, "N126": -1.56, "H133": 0.42}, "gap_eV": {"r²SCAN+rVV10": 3.73, "HSE06-D3(BJ)": 4.33}, "band_edges_from_the_vacuum_eV": {"r²SCAN+rVV10": {"highest_filled": -4.51, "lowest_empty": -0.78}, "HSE06-D3(BJ)": {"highest_filled": -5.13, "lowest_empty": -0.8}}, "dipole_e_Å": 0.51}, {"state": "the leaving gas", "is": "a molecule of C₄H₈", "bonded_neighbours_Å": {"C124": "H132 1.09, C125 1.33, C123 1.49", "C125": "H134 1.08, H135 1.08, C124 1.33"}, "bader_charges_e": {"C124": -0.03, "C125": -0.05}, "homo_lumo_gap_eV": {"r²SCAN+rVV10": 5.96, "HSE06-D3(BJ)": 6.55}}], "vibrations_at_its_top": {"method": "r²SCAN+rVV10, harmonic, with imaginary wavenumbers written as negative", "moving_atoms": "C4H11N2", "zero_point_energy_less_the_reactants_eV": -0.14, "wavenumbers_per_cm": [3444, 3363, 3086, 3072, 3055, 3052, 3012, 2991, 2986, 2952, 2923, 1569, 1495, 1482, 1472, 1459, 1381, 1371, 1350, 1329, 1292, 1270, 1192, 1174, 1163, 1115, 1097, 1077, 1009, 952, 833, 822, 794, 783, 717, 673, 629, 513, 506, 422, 354, 324, 300, 272, 207, 162, 126, 115, 83, 64, -111]}, "positions_Å": {"the saddle": "Si46 7.74 0.38 11.29; Si62 5.83 1.23 13.43; N68 7.18 0.31 12.94; C122 9.76 -0.67 16.98; C123 8.92 -0.15 15.82; C124 7.54 -0.78 15.75; C125 6.42 0.07 16.12; N126 5.30 0.29 14.92; H127 9.29 -0.44 17.94; H128 9.86 -1.76 16.91; H129 10.78 -0.26 17.00; H130 8.80 0.94 15.94; H131 9.51 -0.28 14.90; H132 7.51 -1.74 16.27; H133 7.49 -0.32 13.70; H134 5.76 -0.30 16.91; H135 6.69 1.11 16.34; H136 5.01 -0.65 14.65; H137 4.48 0.75 15.31", "the surface after the step": "Si46 7.73 0.40 11.28; Si62 5.82 1.14 13.56; N68 7.21 0.30 12.92; N126 5.49 0.22 14.99; H133 7.56 -0.45 13.49; H136 5.22 -0.74 14.90; H137 4.94 0.69 15.69"}, "notes_on_the_results": {"doubts": ["Another proposed path, which might be lower, came to nothing in DFT. The path has a hump, at which no saddle was found."]}}], "rates": {"about": "Rates are by transition-state theory, from each named method's energies on r²SCAN+rVV10's structures, with a value for each temperature. The spread is the range of the methods' logarithms. rev-vdW-DF2 and optB88-vdW are close kin, so their agreement shows little. Gases are ideal, with their translation, rigid rotation, symmetry number and spin. Calculated vibrations are r²SCAN+rVV10's harmonic ones, of the whole molecule and of the surface's light atoms that it engages. A small imaginary one counts as real, and any under 50 cm⁻¹ is raised to that. Every site is taken to cover 0.2 nm², to match the calculated one, to ignore its neighbours and to trap each molecule that strikes it while it's empty. Desorption follows from that by detailed balance. “At once” marks a constant over kT/h, about 10¹³ s⁻¹, where this theory fails and no spread is given. A reaction's rate is how fast an unreacted site is converted for good, if that were its only reaction. A layer's group that leaves as a molecule counts as lost only once it's in the gas. Tunnelling, other conformers and a weakly bound molecule's free gliding are left out, so the spread isn't the whole error. These are single steps on an ideal face, and not rates of growth.", "celsius": [150, 250, 350, 450], "reactions": [{"equation": "C₄H₁₁N* → C₄H₈ + H₂N* + H*", "vibrations": "calculated", "over_its_transition_state": {"log10_prefactor_per_second_at_250_C": 12.3, "arrhenius_activation_energy_eV_at_250_C": {"r²SCAN+rVV10": 1.52, "rev-vdW-DF2": 1.48, "optB88-vdW": 1.5, "HSE06-D3(BJ)": 1.63, "ωB97M-V": 1.6}, "log10_rate_constant_per_second": {"r²SCAN+rVV10": [-5.8, -2.3, 0.0, 1.7], "rev-vdW-DF2": [-5.3, -1.9, 0.4, 2.0], "optB88-vdW": [-5.5, -2.1, 0.2, 1.9], "HSE06-D3(BJ)": [-7.1, -3.4, -0.9, 1.0], "ωB97M-V": [-6.8, -3.1, -0.7, 1.2], "spread": [1.8, 1.5, 1.3, 1.0]}}, "log10_reverse_rate_constant_per_second": {"r²SCAN+rVV10": [-10.2, -6.3, -3.7, -1.8], "rev-vdW-DF2": [-9.3, -5.6, -3.1, -1.3], "optB88-vdW": [-10.5, -6.5, -3.9, -1.9], "HSE06-D3(BJ)": [-10.2, -6.3, -3.7, -1.8], "ωB97M-V": [-12.0, -7.8, -4.9, -2.8], "spread": [2.7, 2.2, 1.8, 1.5]}, "desorption_of_its_by_product": {"log10_prefactor_per_second_at_250_C": 16.3, "arrhenius_activation_energy_eV_at_250_C": {"r²SCAN+rVV10": 0.41, "rev-vdW-DF2": 0.37, "optB88-vdW": 0.53, "HSE06-D3(BJ)": 0.47, "ωB97M-V": 0.48}, "log10_rate_constant_per_second": {"r²SCAN+rVV10": [11.4, 12.3, 13.0, "at once"], "rev-vdW-DF2": [11.9, 12.8, "at once", "at once"], "optB88-vdW": [9.9, 11.2, 12.0, 12.6], "HSE06-D3(BJ)": [10.7, 11.8, 12.5, 13.0], "ωB97M-V": [10.6, 11.7, 12.5, 13.0], "spread": [2.0, 1.6, null, null]}}, "log10_rate_per_site_per_second": {"r²SCAN+rVV10": [-5.8, -2.3, 0.0, 1.7], "rev-vdW-DF2": [-5.3, -1.9, 0.4, 2.0], "optB88-vdW": [-5.5, -2.1, 0.2, 1.9], "HSE06-D3(BJ)": [-7.1, -3.4, -0.9, 1.0], "ωB97M-V": [-6.8, -3.1, -0.7, 1.2], "spread": [1.8, 1.5, 1.3, 1.0]}}]}, "notes_on_the_results": {"doubts": ["The layer is crowded, in that its weakest molecule gains 0.8 eV less than a lone one in r²SCAN+rVV10. Any one molecule's loss can relieve that, so a fast loss may only thin the layer."]}, "run_times": ["r²SCAN+rVV10 relaxation, with the learned potential PET-MAD choosing the steps, 2 runs (125 to 137 atoms): 44 to 96 s each on 16 vCPUs (AMD EPYC, Intel Xeon).", "r²SCAN+rVV10 single point, with a search for lower electronic states, 5 runs (125 to 137 atoms): 41 to 146 s each on 16 vCPUs (AMD EPYC, Intel Xeon).", "search for the step's paths with the learned potential PET-MAD and D3(BJ) (137 atoms): 3,701 s on 32 vCPUs (AMD EPYC).", "r²SCAN+rVV10 search for saddles and their ends in the DFT code, with the learned potential PET-MAD choosing the steps (137 atoms): 2,814 s on 16 vCPUs (AMD EPYC).", "r²SCAN+rVV10 relaxation of a molecule in the DFT code, with the learned potential PET-MAD choosing the steps (12 atoms): 30 s on 8 vCPUs (Intel Xeon).", "r²SCAN+rVV10 single point of a molecule in the DFT code, with a search for lower electronic states (12 atoms): 44 s on 8 vCPUs (Intel Xeon).", "rev-vdW-DF2 single point of a molecule in the DFT code, with a search for lower electronic states (12 atoms): 41 s on 8 vCPUs (Intel Xeon).", "optB88-vdW single point of a molecule in the DFT code, with a search for lower electronic states (12 atoms): 42 s on 8 vCPUs (Intel Xeon).", "HSE06-D3(BJ) single point of a molecule in the DFT code, with a search for lower electronic states (12 atoms): 49 s on 8 vCPUs (Intel Xeon).", "ωB97M-V single point of a molecule in the DFT code, with a search for lower electronic states (12 atoms): 117 s on 8 vCPUs (Intel Xeon).", "rev-vdW-DF2 single point, with a search for lower electronic states (137 atoms): 29 s on 16 vCPUs (AMD EPYC).", "optB88-vdW single point, with a search for lower electronic states (137 atoms): 30 s on 16 vCPUs (AMD EPYC).", "HSE06-D3(BJ) single point, with a search for lower electronic states (137 atoms): 114 s on 16 vCPUs (AMD EPYC).", "ωB97M-V single point, with a search for lower electronic states (137 atoms): 772 s on 16 vCPUs (Intel Xeon).", "rev-vdW-DF2 single points on 3 structures in the DFT code, with a search for lower electronic states (137 atoms): 113 s on 16 vCPUs (AMD EPYC).", "optB88-vdW single points on 3 structures in the DFT code, with a search for lower electronic states (137 atoms): 93 s on 16 vCPUs (AMD EPYC).", "HSE06-D3(BJ) single points on 3 structures in the DFT code, with a search for lower electronic states (137 atoms): 366 s on 16 vCPUs (AMD EPYC).", "ωB97M-V single points on 3 structures in the DFT code, with a search for lower electronic states (137 atoms): 1,660 s on 16 vCPUs (AMD EPYC).", "r²SCAN+rVV10 force constants by finite differences in the DFT code, 7 runs (125 to 137 atoms): 184 to 916 s each on 16 vCPUs (AMD EPYC, Intel Xeon).", "r²SCAN+rVV10 force constants by finite differences in the DFT code (12 atoms): 665 s on 8 vCPUs (Intel Xeon)."]}